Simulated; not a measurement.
{"series": "infrared bands: on β-Si₃N₄(0001) with 6.0 NH₂ and 6.0 NH per nm²: a precursor of Si binds at N–H and loses Me as CH₄", "what_changes": "the rest of the precursor", "about": "These values are gathered from the members' own records, and the series may have further members that aren't given here. A pair of members is compared in the methods that have both. The methods disagree on it if two put it in opposite orders, each by more than any stated margin, and it's otherwise too close to tell if one is within that margin. Signs are counted likewise. A percentage is null where the mean size is within the margin. Agreement between methods doesn't show that they're right.", "quantities": [{"quantity": "the harmonic wavenumber of the mean N–H stretch of hydrogen-bonded NH on two A, after the step, in cm⁻¹", "methods_and_checks": ["Plane-wave PAW DFT on slabs in VASP 6.6.1, with each method's force constants at its own minimum, for the atoms around the named group alone. In the quantity's name, M stands for an added group's central atom, A for one of the face's own atoms other than C, N, O or a chalcogen, and Hal for a halogen. A mean is over r²SCAN+rVV10's modes of that motion, by our code's assignment, whatever their phase or intensity, so neither it nor a highest mode need be where a member's band peaks. The other methods' modes are matched to those. Anharmonicity, which these values lack, lowers a stretch of H by about 4%, or more if it's hydrogen-bonded. Against 27 measured bands of groups on oxides and nitrides, mostly as powders or films, r²SCAN+rVV10's wavenumbers (with anharmonicity for stretches of H, and otherwise harmonic) are a median 1.5% off, or 27 cm⁻¹, with 11 too high. 25 are within 6%, and the worst is 9% off. Of 24 differences of 20 cm⁻¹ or more between like bands, 19 have the right sign, and their median error is 60%. 2 more measured bands couldn't be matched with a calculated one. 1 hadn't finished, and couldn't turn the verdict. That missed our marks, which were a median of 2.5%, nine in ten within 6%, four signs in five, and differences to 50%."], "members": [{"member": "SiMe₂(NMe₂)₂", "note": "Here it's the mean N–H stretch of hydrogen-bonded NH on two Si.", "r²SCAN+rVV10": 3322.0, "rev-vdW-DF2": 3186.0, "PBEsol": 3085.0}, {"member": "SiMe₃Cl", "note": "Here it's the mean N–H stretch of hydrogen-bonded NH on two Si.", "r²SCAN+rVV10": 3319.0, "rev-vdW-DF2": 3181.0, "PBEsol": 3093.0, "HSE06-D3(BJ)": 3366.0}], "agreement": {"margin": 10.0, "all methods": {"on_each_member's_sign": {"agree": 2, "disagree": 0}, "on_each_pair's_order": {"agree": 0, "disagree": 0, "too_close_to_tell": 1}}, "rev-vdW-DF2 against r²SCAN+rVV10": {"on_each_member's_sign": {"agree": 2, "disagree": 0}, "on_each_pair's_order": {"agree": 0, "disagree": 0, "too_close_to_tell": 1}, "mean_difference": -137.0, "mean_absolute_difference_as_percent_of_the_mean_size": 4.1, "mean_absolute_difference_in_changes_between_members_as_percent_of_their_mean_size": null}, "PBEsol against r²SCAN+rVV10": {"on_each_member's_sign": {"agree": 2, "disagree": 0}, "on_each_pair's_order": {"agree": 0, "disagree": 0, "too_close_to_tell": 1}, "mean_difference": -232.0, "mean_absolute_difference_as_percent_of_the_mean_size": 7.0, "mean_absolute_difference_in_changes_between_members_as_percent_of_their_mean_size": null}}}, {"quantity": "the harmonic wavenumber of the mean N–H stretch of hydrogen-bonded NH on A and M, after the step, in cm⁻¹", "methods_and_checks": ["Plane-wave PAW DFT on slabs in VASP 6.6.1, with each method's force constants at its own minimum, for the atoms around the named group alone. In the quantity's name, M stands for an added group's central atom, A for one of the face's own atoms other than C, N, O or a chalcogen, and Hal for a halogen. A mean is over r²SCAN+rVV10's modes of that motion, by our code's assignment, whatever their phase or intensity, so neither it nor a highest mode need be where a member's band peaks. The other methods' modes are matched to those. Anharmonicity, which these values lack, lowers a stretch of H by about 4%, or more if it's hydrogen-bonded. Against 27 measured bands of groups on oxides and nitrides, mostly as powders or films, r²SCAN+rVV10's wavenumbers (with anharmonicity for stretches of H, and otherwise harmonic) are a median 1.5% off, or 27 cm⁻¹, with 11 too high. 25 are within 6%, and the worst is 9% off. Of 24 differences of 20 cm⁻¹ or more between like bands, 19 have the right sign, and their median error is 60%. 2 more measured bands couldn't be matched with a calculated one. 1 hadn't finished, and couldn't turn the verdict. That missed our marks, which were a median of 2.5%, nine in ten within 6%, four signs in five, and differences to 50%."], "members": [{"member": "SiMe₂(NMe₂)₂", "note": "Here it's the mean N–H stretch of hydrogen-bonded NH on two Si.", "r²SCAN+rVV10": 3344.0, "rev-vdW-DF2": 3222.0, "PBEsol": 3145.0}, {"member": "SiMe₃(NMe₂)", "note": "Here it's the mean N–H stretch of hydrogen-bonded NH on two Si.", "r²SCAN+rVV10": 3326.0, "rev-vdW-DF2": 3204.0, "PBEsol": 3123.0}, {"member": "SiMe₃Cl", "note": "Here it's the mean N–H stretch of hydrogen-bonded NH on two Si.", "r²SCAN+rVV10": 3161.0, "rev-vdW-DF2": 3045.0, "PBEsol": 2939.0, "HSE06-D3(BJ)": 3215.0}], "agreement": {"margin": 10.0, "all methods": {"on_each_member's_sign": {"agree": 3, "disagree": 0}, "on_each_pair's_order": {"agree": 3, "disagree": 0}}, "rev-vdW-DF2 against r²SCAN+rVV10": {"on_each_member's_sign": {"agree": 3, "disagree": 0}, "on_each_pair's_order": {"agree": 3, "disagree": 0}, "mean_difference": -120.0, "mean_absolute_difference_as_percent_of_the_mean_size": 3.7, "mean_absolute_difference_in_changes_between_members_as_percent_of_their_mean_size": 3.3}, "PBEsol against r²SCAN+rVV10": {"on_each_member's_sign": {"agree": 3, "disagree": 0}, "on_each_pair's_order": {"agree": 3, "disagree": 0}, "mean_difference": -208.0, "mean_absolute_difference_as_percent_of_the_mean_size": 6.3, "mean_absolute_difference_in_changes_between_members_as_percent_of_their_mean_size": 12.6}}}, {"quantity": "the harmonic wavenumber of the mean C–H stretch of CH₃ on M, after the step, in cm⁻¹", "methods_and_checks": ["Plane-wave PAW DFT on slabs in VASP 6.6.1, with each method's force constants at its own minimum, for the atoms around the named group alone. In the quantity's name, M stands for an added group's central atom, A for one of the face's own atoms other than C, N, O or a chalcogen, and Hal for a halogen. A mean is over r²SCAN+rVV10's modes of that motion, by our code's assignment, whatever their phase or intensity, so neither it nor a highest mode need be where a member's band peaks. The other methods' modes are matched to those. Anharmonicity, which these values lack, lowers a stretch of H by about 4%, or more if it's hydrogen-bonded. Against 27 measured bands of groups on oxides and nitrides, mostly as powders or films, r²SCAN+rVV10's wavenumbers (with anharmonicity for stretches of H, and otherwise harmonic) are a median 1.5% off, or 27 cm⁻¹, with 11 too high. 25 are within 6%, and the worst is 9% off. Of 24 differences of 20 cm⁻¹ or more between like bands, 19 have the right sign, and their median error is 60%. 2 more measured bands couldn't be matched with a calculated one. 1 hadn't finished, and couldn't turn the verdict. That missed our marks, which were a median of 2.5%, nine in ten within 6%, four signs in five, and differences to 50%."], "members": [{"member": "SiMe₂(NMe₂)₂", "note": "Here it's the mean C–H stretch of CH₃ on Si.", "r²SCAN+rVV10": 3059.0, "rev-vdW-DF2": 2975.0, "PBEsol": 2993.0}, {"member": "SiMe₃(NMe₂)", "note": "Here it's the mean C–H stretch of CH₃ on Si.", "r²SCAN+rVV10": 3059.0, "rev-vdW-DF2": 2977.0, "PBEsol": 2996.0}, {"member": "SiMe₃Cl", "note": "Here it's the mean C–H stretch of CH₃ on Si.", "r²SCAN+rVV10": 3074.0, "rev-vdW-DF2": 2991.0, "PBEsol": 3010.0, "HSE06-D3(BJ)": 3103.0}], "agreement": {"margin": 10.0, "all methods": {"on_each_member's_sign": {"agree": 3, "disagree": 0}, "on_each_pair's_order": {"agree": 2, "disagree": 0, "too_close_to_tell": 1}}, "rev-vdW-DF2 against r²SCAN+rVV10": {"on_each_member's_sign": {"agree": 3, "disagree": 0}, "on_each_pair's_order": {"agree": 2, "disagree": 0, "too_close_to_tell": 1}, "mean_difference": -83.0, "mean_absolute_difference_as_percent_of_the_mean_size": 2.7, "mean_absolute_difference_in_changes_between_members_as_percent_of_their_mean_size": null}, "PBEsol against r²SCAN+rVV10": {"on_each_member's_sign": {"agree": 3, "disagree": 0}, "on_each_pair's_order": {"agree": 2, "disagree": 0, "too_close_to_tell": 1}, "mean_difference": -64.3, "mean_absolute_difference_as_percent_of_the_mean_size": 2.1, "mean_absolute_difference_in_changes_between_members_as_percent_of_their_mean_size": null}}}, {"quantity": "the harmonic wavenumber of the mean umbrella of CH₃ on N, after the step, in cm⁻¹", "methods_and_checks": ["Plane-wave PAW DFT on slabs in VASP 6.6.1, with each method's force constants at its own minimum, for the atoms around the named group alone. In the quantity's name, M stands for an added group's central atom, A for one of the face's own atoms other than C, N, O or a chalcogen, and Hal for a halogen. A mean is over r²SCAN+rVV10's modes of that motion, by our code's assignment, whatever their phase or intensity, so neither it nor a highest mode need be where a member's band peaks. The other methods' modes are matched to those. Anharmonicity, which these values lack, lowers a stretch of H by about 4%, or more if it's hydrogen-bonded. Against 27 measured bands of groups on oxides and nitrides, mostly as powders or films, r²SCAN+rVV10's wavenumbers (with anharmonicity for stretches of H, and otherwise harmonic) are a median 1.5% off, or 27 cm⁻¹, with 11 too high. 25 are within 6%, and the worst is 9% off. Of 24 differences of 20 cm⁻¹ or more between like bands, 19 have the right sign, and their median error is 60%. 2 more measured bands couldn't be matched with a calculated one. 1 hadn't finished, and couldn't turn the verdict. That missed our marks, which were a median of 2.5%, nine in ten within 6%, four signs in five, and differences to 50%."], "members": [{"member": "SiMe₂(NMe₂)₂", "r²SCAN+rVV10": 1446.0, "rev-vdW-DF2": 1407.0, "PBEsol": 1379.0}, {"member": "SiMe₃(NMe₂)", "r²SCAN+rVV10": 1439.0, "rev-vdW-DF2": 1401.0, "PBEsol": 1377.0}], "agreement": {"margin": 10.0, "all methods": {"on_each_member's_sign": {"agree": 2, "disagree": 0}, "on_each_pair's_order": {"agree": 0, "disagree": 0, "too_close_to_tell": 1}}, "rev-vdW-DF2 against r²SCAN+rVV10": {"on_each_member's_sign": {"agree": 2, "disagree": 0}, "on_each_pair's_order": {"agree": 0, "disagree": 0, "too_close_to_tell": 1}, "mean_difference": -38.5, "mean_absolute_difference_as_percent_of_the_mean_size": 2.7, "mean_absolute_difference_in_changes_between_members_as_percent_of_their_mean_size": null}, "PBEsol against r²SCAN+rVV10": {"on_each_member's_sign": {"agree": 2, "disagree": 0}, "on_each_pair's_order": {"agree": 0, "disagree": 0, "too_close_to_tell": 1}, "mean_difference": -64.5, "mean_absolute_difference_as_percent_of_the_mean_size": 4.5, "mean_absolute_difference_in_changes_between_members_as_percent_of_their_mean_size": null}}}, {"quantity": "the harmonic wavenumber of the highest heavy-atom stretch of CH₃ on N, after the step, in cm⁻¹", "methods_and_checks": ["Plane-wave PAW DFT on slabs in VASP 6.6.1, with each method's force constants at its own minimum, for the atoms around the named group alone. In the quantity's name, M stands for an added group's central atom, A for one of the face's own atoms other than C, N, O or a chalcogen, and Hal for a halogen. A mean is over r²SCAN+rVV10's modes of that motion, by our code's assignment, whatever their phase or intensity, so neither it nor a highest mode need be where a member's band peaks. The other methods' modes are matched to those. Anharmonicity, which these values lack, lowers a stretch of H by about 4%, or more if it's hydrogen-bonded. Against 27 measured bands of groups on oxides and nitrides, mostly as powders or films, r²SCAN+rVV10's wavenumbers (with anharmonicity for stretches of H, and otherwise harmonic) are a median 1.5% off, or 27 cm⁻¹, with 11 too high. 25 are within 6%, and the worst is 9% off. Of 24 differences of 20 cm⁻¹ or more between like bands, 19 have the right sign, and their median error is 60%. 2 more measured bands couldn't be matched with a calculated one. 1 hadn't finished, and couldn't turn the verdict. That missed our marks, which were a median of 2.5%, nine in ten within 6%, four signs in five, and differences to 50%."], "members": [{"member": "SiMe₂(NMe₂)₂", "r²SCAN+rVV10": 1204.0, "rev-vdW-DF2": 1179.0, "PBEsol": 1211.0}, {"member": "SiMe₃(NMe₂)", "r²SCAN+rVV10": 1185.0, "rev-vdW-DF2": 1160.0, "PBEsol": 1192.0}], "agreement": {"margin": 10.0, "all methods": {"on_each_member's_sign": {"agree": 2, "disagree": 0}, "on_each_pair's_order": {"agree": 1, "disagree": 0}}, "rev-vdW-DF2 against r²SCAN+rVV10": {"on_each_member's_sign": {"agree": 2, "disagree": 0}, "on_each_pair's_order": {"agree": 1, "disagree": 0}, "mean_difference": -25.0, "mean_absolute_difference_as_percent_of_the_mean_size": 2.1, "mean_absolute_difference_in_changes_between_members_as_percent_of_their_mean_size": 0.0}, "PBEsol against r²SCAN+rVV10": {"on_each_member's_sign": {"agree": 2, "disagree": 0}, "on_each_pair's_order": {"agree": 1, "disagree": 0}, "mean_difference": 7.0, "mean_absolute_difference_as_percent_of_the_mean_size": 0.6, "mean_absolute_difference_in_changes_between_members_as_percent_of_their_mean_size": 0.0}}}, {"quantity": "the harmonic wavenumber of the mean umbrella of CH₃ on M, after the step, in cm⁻¹", "methods_and_checks": ["Plane-wave PAW DFT on slabs in VASP 6.6.1, with each method's force constants at its own minimum, for the atoms around the named group alone. In the quantity's name, M stands for an added group's central atom, A for one of the face's own atoms other than C, N, O or a chalcogen, and Hal for a halogen. A mean is over r²SCAN+rVV10's modes of that motion, by our code's assignment, whatever their phase or intensity, so neither it nor a highest mode need be where a member's band peaks. The other methods' modes are matched to those. Anharmonicity, which these values lack, lowers a stretch of H by about 4%, or more if it's hydrogen-bonded. Against 27 measured bands of groups on oxides and nitrides, mostly as powders or films, r²SCAN+rVV10's wavenumbers (with anharmonicity for stretches of H, and otherwise harmonic) are a median 1.5% off, or 27 cm⁻¹, with 11 too high. 25 are within 6%, and the worst is 9% off. Of 24 differences of 20 cm⁻¹ or more between like bands, 19 have the right sign, and their median error is 60%. 2 more measured bands couldn't be matched with a calculated one. 1 hadn't finished, and couldn't turn the verdict. That missed our marks, which were a median of 2.5%, nine in ten within 6%, four signs in five, and differences to 50%."], "members": [{"member": "SiMe₂(NMe₂)₂", "note": "Here it's the mean umbrella of CH₃ on Si.", "r²SCAN+rVV10": 1264.0, "rev-vdW-DF2": 1237.0, "PBEsol": 1207.0}, {"member": "SiMe₃(NMe₂)", "note": "Here it's the mean umbrella of CH₃ on Si.", "r²SCAN+rVV10": 1261.0, "rev-vdW-DF2": 1232.0, "PBEsol": 1208.0}, {"member": "SiMe₃Cl", "note": "Here it's the mean umbrella of CH₃ on Si.", "r²SCAN+rVV10": 1264.0, "rev-vdW-DF2": 1236.0, "PBEsol": 1206.0, "HSE06-D3(BJ)": 1273.0}], "agreement": {"margin": 10.0, "all methods": {"on_each_member's_sign": {"agree": 3, "disagree": 0}, "on_each_pair's_order": {"agree": 0, "disagree": 0, "too_close_to_tell": 3}}, "rev-vdW-DF2 against r²SCAN+rVV10": {"on_each_member's_sign": {"agree": 3, "disagree": 0}, "on_each_pair's_order": {"agree": 0, "disagree": 0, "too_close_to_tell": 3}, "mean_difference": -28.0, "mean_absolute_difference_as_percent_of_the_mean_size": 2.2, "mean_absolute_difference_in_changes_between_members_as_percent_of_their_mean_size": null}, "PBEsol against r²SCAN+rVV10": {"on_each_member's_sign": {"agree": 3, "disagree": 0}, "on_each_pair's_order": {"agree": 0, "disagree": 0, "too_close_to_tell": 3}, "mean_difference": -56.0, "mean_absolute_difference_as_percent_of_the_mean_size": 4.4, "mean_absolute_difference_in_changes_between_members_as_percent_of_their_mean_size": null}}}, {"quantity": "the harmonic wavenumber of the highest heavy-atom stretch of NH on A and M, after the step, in cm⁻¹", "methods_and_checks": ["Plane-wave PAW DFT on slabs in VASP 6.6.1, with each method's force constants at its own minimum, for the atoms around the named group alone. In the quantity's name, M stands for an added group's central atom, A for one of the face's own atoms other than C, N, O or a chalcogen, and Hal for a halogen. A mean is over r²SCAN+rVV10's modes of that motion, by our code's assignment, whatever their phase or intensity, so neither it nor a highest mode need be where a member's band peaks. The other methods' modes are matched to those. Anharmonicity, which these values lack, lowers a stretch of H by about 4%, or more if it's hydrogen-bonded. Against 27 measured bands of groups on oxides and nitrides, mostly as powders or films, r²SCAN+rVV10's wavenumbers (with anharmonicity for stretches of H, and otherwise harmonic) are a median 1.5% off, or 27 cm⁻¹, with 11 too high. 25 are within 6%, and the worst is 9% off. Of 24 differences of 20 cm⁻¹ or more between like bands, 19 have the right sign, and their median error is 60%. 2 more measured bands couldn't be matched with a calculated one. 1 hadn't finished, and couldn't turn the verdict. That missed our marks, which were a median of 2.5%, nine in ten within 6%, four signs in five, and differences to 50%."], "members": [{"member": "SiMe₂(NMe₂)₂", "note": "Here it's the highest heavy-atom stretch of NH on two Si.", "r²SCAN+rVV10": 943.0, "rev-vdW-DF2": 908.0, "PBEsol": 912.0}, {"member": "SiMe₃(NMe₂)", "note": "Here it's the highest heavy-atom stretch of NH on two Si.", "r²SCAN+rVV10": 987.0, "rev-vdW-DF2": 954.0, "PBEsol": 959.0}, {"member": "SiMe₃Cl", "note": "Here it's the highest heavy-atom stretch of NH on two Si.", "r²SCAN+rVV10": 1015.0, "rev-vdW-DF2": 984.0, "PBEsol": 989.0, "HSE06-D3(BJ)": 1032.0}], "agreement": {"margin": 10.0, "all methods": {"on_each_member's_sign": {"agree": 3, "disagree": 0}, "on_each_pair's_order": {"agree": 3, "disagree": 0}}, "rev-vdW-DF2 against r²SCAN+rVV10": {"on_each_member's_sign": {"agree": 3, "disagree": 0}, "on_each_pair's_order": {"agree": 3, "disagree": 0}, "mean_difference": -33.0, "mean_absolute_difference_as_percent_of_the_mean_size": 3.4, "mean_absolute_difference_in_changes_between_members_as_percent_of_their_mean_size": 5.6}, "PBEsol against r²SCAN+rVV10": {"on_each_member's_sign": {"agree": 3, "disagree": 0}, "on_each_pair's_order": {"agree": 3, "disagree": 0}, "mean_difference": -28.3, "mean_absolute_difference_as_percent_of_the_mean_size": 2.9, "mean_absolute_difference_in_changes_between_members_as_percent_of_their_mean_size": 6.9}}}]}